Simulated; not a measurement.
{"formula": "Nb6Ru5Pt", "space_group": "C2/m", "property": "relaxed structure and formation energy", "method": {"name": "r²SCAN", "program": "dft", "known_error": "On alloys and other crystals with few anions or none in our tests, it missed measured formation enthalpies by 0.05 eV per atom and volumes by 1.5% on average. Its competing phases and elements may have used any of our builds. Put on one zero, their energies agreed within 0.13 meV per atom in nine of ten, but about one magnetic run in fifty ended in another state."}, "notes": ["A learned potential took the relaxation's first steps, and DFT finished it. No distortion of lower symmetry was looked for, except any that an order of spins or orbitals brings, so the crystal may be unstable against one.", "The values with spin–orbit coupling rest on a further run, with no atom moved. All the others leave it out.", "The hull is built from a list of measured and predicted phases of these elements, in the same method. Most of those were relaxed by a learned potential and then loosely by DFT, which in a few left the potential's cell as it was.", "In our tests the cohesive energies of 22 transition metals missed by 0.4 eV per atom on average, and a compound carries its elements' errors in proportion.", "The states at the Fermi level are averaged over about 0.1 eV.", "A label such as Nb1 counts that element's sites, in the structure's order.", "The formation energy is relative to bcc Nb, hcp Ru and fcc Pt.", "Our list of phases has no other structure of this formula, so none was compared."], "values": {"formation_energy_eV_per_atom": -0.31, "energy_above_hull_meV_per_atom": 66, "cohesive_energy_eV_per_atom": 6.62, "band_gap_eV": 0.0, "states_at_fermi_level_per_eV_per_atom": 0.72, "unenhanced_sommerfeld_coefficient_mJ_per_K2_per_mol_of_atoms": 1.69, "density_g_per_cm3": 10.96, "volume_Å3_per_atom": 15.88, "magnetic_order": "none", "formation_energy_with_spin_orbit_eV_per_atom": -0.31, "band_gap_with_spin_orbit_eV": 0.0, "states_at_fermi_level_with_spin_orbit_per_eV_per_atom": 0.73, "dimensions_of_bonding": 3, "is_polar": false, "nearest_neighbours_Å": {"Nb–Ru": 2.66, "Nb–Pt": 2.76}, "neighbours": {"Nb1": "6 Ru (2 at 2.76, 2 at 2.87 and 2 at 2.89 Å), 4 Nb (2 at 2.77, 1 at 3.00 and 1 at 3.10 Å) and 2 Pt at 2.79 Å [cuboctahedron]", "Nb2": "7 Ru at 2.66 to 2.79 Å, 1 Pt at 2.76 Å and 5 Nb at 2.77 to 3.31 Å", "Ru1": "8 Nb (4 at 2.73 and 4 at 2.76 Å), 2 Ru at 2.93 Å and 2 Pt at 3.05 Å [cuboctahedron]", "Ru2": "8 Nb at 2.66 to 2.89 Å and 5 Ru (1 at 2.93, 2 at 3.05 and 2 at 3.08 Å)", "Ru3": "8 Nb (2 at 2.68, 4 at 2.79 and 2 at 2.87 Å), 1 Pt at 2.87 Å and 4 Ru (2 at 3.05 and 2 at 3.08 Å)", "Pt": "8 Nb (4 at 2.76 and 4 at 2.79 Å) and 4 Ru (2 at 2.87 and 2 at 3.05 Å) [cuboctahedron]"}, "lowest_mixture_of_other_formulas": [{"formula": "NbRu", "space_group": "Immm", "share_of_atoms": 0.833, "formation_energy_eV_per_atom": -0.309, "structure_is_by_analogy": true}, {"formula": "NbPt", "space_group": "P4/mmm", "share_of_atoms": 0.167, "formation_energy_eV_per_atom": -0.71, "structure_is_by_analogy": true}], "energy_above_that_mixture_meV_per_atom": 66}, "structure": {"cell": {"a": 13.652, "b": 6.095, "c": 4.636, "beta": 98.96}, "sites": [["Nb", "4g", 0, 0.2461, 0], ["Nb", "8j", 0.1628, 0.2457, 0.7116], ["Ru", "2c", 0, 0, 0.5], ["Ru", "4i", 0.1771, 0, 0.2149], ["Ru", "4i", 0.3275, 0, 0.7835], ["Pt", "2d", 0, 0.5, 0.5]], "relaxed_in": "r²SCAN", "before_relaxation": {"source": "a calculated one from the Alexandria database", "space_group": "C2/m", "cell": {"a": 13.808, "b": 6.097, "c": 4.676, "beta": 98.96}, "sites": [["Nb", "4g", 0, 0.2463, 0], ["Nb", "8j", 0.1637, 0.2461, 0.7116], ["Ru", "2c", 0, 0, 0.5], ["Ru", "4i", 0.1758, 0, 0.2137], ["Ru", "4i", 0.3284, 0, 0.7842], ["Pt", "2d", 0, 0.5, 0.5]]}}, "notes_on_the_results": {"notes": ["No lower state came from starting with parallel or opposed spins."]}, "run_times": {"relaxation_and_ground_state": ["The learned potential PET-MAD, first guess at the structure, which DFT may not use (12 atoms): 10 s on 4 vCPUs (Intel Xeon).", "r²SCAN single point, 4 runs (12 atoms): from 20 s (192 k-points, light settings) to 36 s (240 k-points, light settings) on 4 vCPUs (Intel Xeon), summing to 1.9 min.", "r²SCAN single point, 9 runs: from 8 s (12 atoms, 192 k-points, spin-polarised, light settings) to 27 s (24 atoms, 120 k-points, spin-polarised, light settings) on 16 vCPUs, summing to 2.8 min.", "r²SCAN relaxation, 2 runs (12 atoms): 18 s (480 k-points, 4 steps) and 25 s (192 k-points, 8 steps) on 16 vCPUs.", "r²SCAN single point with band energies (12 atoms, 243 k-points, bands at 320 k-points): 23 s on 16 vCPUs (Intel Xeon).", "r²SCAN single point with density of states (12 atoms, 120 k-points, 960-point k-mesh for the density of states): 27 s on 16 vCPUs (Intel Xeon).", "r²SCAN+SOC single point with density of states (12 atoms, 120 k-points, 960-point k-mesh for the density of states): 95 s on 16 vCPUs (Intel Xeon).", "Together these used 1.7 vCPU-hours."]}}